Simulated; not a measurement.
{"step": "CH2* + O* → CH* + OH*", "face": "Ir(100)", "about": "Part of a network of reactions for the thermal atomic layer deposition of Ir on itself. The slab was cut from the crystal at rev-vdW-DF2's lattice (a = 3.859 Å), and is 7.7 Å thick, with its lowest 60% of atoms held. In rev-vdW-DF2 its surface energy is 22% above that of the lowest face that was tried, (111). In rev-vdW-DF2's tests of this slab with Cl, CO and an adatom, a finer k-mesh than the energies' moved an energy of adsorption by up to 0.009 eV (0.5%), a wider cell (where the site was the same) by 0.02 eV (0.9%), and more held layers by 0.06 eV (3.3%), where the percentages are of those energies' mean size. This face is as it was cut. A real clean Ir(100) takes on a denser, nearly hexagonal top layer, which many adsorbates undo, and which wasn't calculated.", "method": "Plane-wave PAW DFT in our DFT code. rev-vdW-DF2 made the structures and vibrations, from starts that learned potentials proposed, and r²SCAN+rVV10, optB88-vdW and RPBE are single points on those structures. optB88-vdW is close kin to rev-vdW-DF2, so their agreement shows little, and RPBE has no dispersion, so it binds large fragments too weakly. A star marks what is adsorbed. Each fragment is alone in its cell on a clean face, where a film that grows is crowded and rough. Energies are electronic, with no zero-point energy unless they say so. The slab is Ir80, with its lowest 48 atoms held, in a cell of 1.19 nm² by 22.5 Å, with a dipole correction. Its k-mesh is 2×2 shifted for structures and 3×3 shifted for energies, which are extrapolated from a Gaussian smearing of 0.2 eV. Each energy had a search for lower electronic states. rev-vdW-DF2's also tested for a magnet, and the other methods have spin only where it found one. Wavenumbers are with the slab held still, so by the reduced mass the stretch of a bond to one of its atoms is too low, by up to about half where that atom is much the lighter. Reactants and products are each at their lowest found, and apart, from runs that aren't among those timed here. Atoms count as bonded within 1.22 times the sum of their covalent radii plus 0.1 Å, and hollows of different stacking aren't told apart.", "search": "The learned potential PET-MAD began 18 scans and 40 guesses with the bonds half made, and refined the lowest, which it also tried at 24 other places. Another learned potential climbed from 32 copies of the lowest tops. DFT tried 1 of the lowest paths, and a lower one may exist. Moves between sites and conformers are taken to be faster than the step. One calculator jumped between all these structures, which is the likely cause of any warning on its trajectory's energy.", "known_errors": ["Against 15 barriers of small molecules on Ru, Rh, Ir and NiAl, derived from measurements (three are those of functionals that match molecular beams, one of them RPBE), the mean absolute error was 0.41 eV (46% of the mean size) in rev-vdW-DF2, 0.50 (55%) in r²SCAN+rVV10, 0.35 (39%) in optB88-vdW and 0.16 (18%) in RPBE. On average rev-vdW-DF2 put the 7 from the gas 0.56 eV (77%) too low, the 5 splittings on the surface 0.29 eV (31%) too low and the 3 recombinations 0.28 eV (22%) too high. In rev-vdW-DF2, 29 differences between them of over 0.2 eV (0.87 on average) were 58% off, and 86% had the right sign. So rev-vdW-DF2 missed our pass mark (0.2 eV and 25%, with differences under 50% off and 85% right in sign). RPBE met it. Trends between faces are barely tested. No measured case had a halogen, a precursor or a large ligand, or was on Mo or a silicide.", "A random 162 steps were searched again on PET-MAD alone, about three times as hard and from another seed. In rev-vdW-DF2 its top was over 0.1 eV lower (about 14% of a typical barrier) in 24, and that much higher in 11. Only 10 of the lower ones were converged saddles that lead to the products, and those were at most 0.5 eV lower.", "As a test of the program alone, VASP made r²SCAN+rVV10 single points on the same structures for 1099 steps of smaller fragments without spin. Its barriers differed from our DFT code's by a mean 0.004 eV (0.6% of their mean size), and by at most 0.03."], "outcome": "The top is a saddle that was converged on DFT's forces, with a negative curvature along its mode. DFT relaxations from its two sides gave the structures before and after it. Those could stop at 0.05 eV/Å, so either may be a shelf and no true minimum.", "top_above_the_reactants_eV": {"rev-vdW-DF2": 0.53, "r²SCAN+rVV10": 0.56, "optB88-vdW": 0.59, "RPBE": 0.61, "range": "0.08 eV, 14% of their mean size (0.06 eV without RPBE)"}, "reaction_energy_eV": {"rev-vdW-DF2": -0.83, "r²SCAN+rVV10": -0.97, "optB88-vdW": -0.72, "RPBE": -0.79, "range": "0.25 eV, 30% of their mean size (0.25 eV without RPBE)", "signs": "agree"}, "rates": {"about": "By transition-state theory, at kT/h over the highest in free energy of the top and the two sides, with no tunnelling, diffusion or count of equivalent paths. Where two fragments meet, a constant is per site, and is to be multiplied by both coverages. The adsorbate's atoms vibrate harmonically on a rigid slab, with imaginary modes and those under 50 cm⁻¹ raised to that, which understates the entropy of what is loosely bound.", "°C": [200, 300, 400], "forward": {"rev-vdW-DF2_zero_point_change_to_the_top_eV": -0.14, "rev-vdW-DF2_prefactor_over_the_top_at_300_°C_per_s": "3.0e+12", "log10_rate_constant_per_s": {"rev-vdW-DF2": [8.3, 9.1, 9.6], "r²SCAN+rVV10": [8.0, 8.8, 9.4], "optB88-vdW": [7.7, 8.5, 9.1], "RPBE": [7.5, 8.4, 9.0], "range": [0.8, 0.7, 0.6], "range_without_RPBE": [0.6, 0.6, 0.5]}}, "backward": {"rev-vdW-DF2_zero_point_change_to_the_top_eV": -0.14, "rev-vdW-DF2_prefactor_over_the_top_at_300_°C_per_s": "3.7e+12", "log10_rate_constant_per_s": {"rev-vdW-DF2": [-0.4, 1.8, 3.5], "r²SCAN+rVV10": [-2.2, 0.4, 2.2], "optB88-vdW": [0.1, 2.3, 3.8], "RPBE": [-0.8, 1.6, 3.2], "range": [2.3, 1.9, 1.6], "range_without_RPBE": [2.3, 1.9, 1.6]}}}, "in_rev-vdW-DF2": {"apart": {"CH2*": "C to 2 Ir", "O*": "O to 2 Ir", "CH*": "C to 4 Ir", "OH*": "O to 2 Ir"}, "along_the_path": {"before": {"eV_against_the_top_on_the_structures_mesh": -0.6, "parting_C1–H3_Å": 1.1, "forming_H3–O4_Å": 2.19, "bonded": "C to 2 Ir; O to 2 Ir"}, "top": {"eV_against_the_top_on_the_structures_mesh": 0.0, "parting_C1–H3_Å": 1.33, "forming_H3–O4_Å": 1.27, "bonded": "C to 2 Ir; O to 2 Ir"}, "after": {"eV_against_the_top_on_the_structures_mesh": -1.3, "parting_C1–H3_Å": 3.4, "forming_H3–O4_Å": 0.98, "bonded": "C to 4 Ir; O to 2 Ir"}}, "at_the_top": {"bonds_to_the_slab_Å": {"C1–Ir(s)": [2.0, 2.0], "O4–Ir(s)": [2.01, 2.01]}, "own_bonds_Å": {"C1–H2": 1.1, "C1–H3": 1.33}, "bader_charge_e": -0.82, "bader_charges_e": {"C1": -0.47, "H2": 0.08, "H3": 0.37, "O4": -0.81}, "work_function_eV": {"clean": 5.81, "with_it": 5.69}, "d_band_centre_of_the_bonded_atoms_when_clean_eV": -2.02, "largest_move_of_a_slab_atom_Å": 0.11, "wavenumbers_cm-1": "1435i 253 374 425 479 552 630 745 786 999 1243 2988", "structure_Å": "C1 0.00 0.00 1.52; H2 0.00 0.59 2.45; H3 0.00 -1.31 1.75; O4 0.00 -2.56 1.49; Ir(s) 1.39 0.06 0.09; Ir(s) -1.39 0.06 0.09; Ir(s) 1.43 -2.73 0.08; Ir(s) -1.43 -2.73 0.08"}}, "notes_on_the_results": {"doubts": ["The minimum just before the top, with the reactants side by side, lies 0.11 eV below them apart, so the barrier from there is that much higher."]}, "run_times": ["a search for a fragment's poses with the learned potential PET-MAD (83 atoms): 101 s on 16 vCPUs (Intel Xeon).", "a search for a step's saddles with the learned potential PET-MAD (84 atoms): 1,749 s on 16 vCPUs (AMD EPYC).", "rev-vdW-DF2 search for a saddle and its ends in our DFT code, with the learned potential PET-MAD choosing the steps (84 atoms): 598 s on 16 vCPUs (Intel Xeon).", "rev-vdW-DF2 relaxation of a slab in our DFT code (80 atoms): 58 s on 16 vCPUs (Intel Xeon).", "rev-vdW-DF2 single point on a slab in our DFT code, with a search for lower electronic states, 3 runs (80 to 84 atoms): 42 to 1,099 s each on 16 vCPUs (AMD EPYC, Intel Xeon).", "r²SCAN+rVV10 single point on a slab in our DFT code, with a search for lower electronic states, 2 runs (80 to 84 atoms): 169 to 184 s each on 16 vCPUs (AMD EPYC).", "optB88-vdW single point on a slab in our DFT code, with a search for lower electronic states, 2 runs (80 to 84 atoms): 99 to 137 s each on 16 vCPUs (Intel Xeon).", "RPBE single point on a slab in our DFT code, with a search for lower electronic states, 2 runs (80 to 84 atoms): 66 to 84 s each on 16 vCPUs (Intel Xeon).", "searches for saddles and their ends with a learned potential, and not DFT (84 atoms): 15 s on one shared H100.", "rev-vdW-DF2 force constants of an adsorbate by finite differences in our DFT code (84 atoms): 521 s on 16 vCPUs (Intel Xeon)."]}